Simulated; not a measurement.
{"formula": "CsGeCl3", "space_group": "R3m", "property": "the gap and the moments in a hybrid functional", "method": {"name": "a hybrid functional, starting from the crystal as relaxed in r²SCAN+rVV10", "program": "dft", "settings": {"hybrid": "r2SCAN0"}, "run_in": "r²SCAN0", "as_run": ["The DFT code calculated the crystal as relaxed in r²SCAN+rVV10, with no atom moved, in r²SCAN0, which has 25% exact exchange at every range, with the rest of exchange and correlation from r²SCAN."], "in_general": "Bands and any moments are made self-consistent in the hybrid from the ground state's magnetic order, with atoms held and without spin–orbit coupling. The less a crystal screens, the more exact exchange it needs. In our tests against 125 nonmagnetic solids' measured gaps, HSE06 was mostly nearer where PBE0 gave under 5 eV, which averaged 0.5 too wide. PBE0 was nearer above. Beyond 6.5 eV both fell short. The DFT code gives the levels and the moments, and our own scripts find the band edges among them."}, "notes": ["The DFT code calculated the crystal as relaxed in r²SCAN+rVV10, with no atom moved, in r²SCAN0, which has 25% exact exchange at every range, with the rest of exchange and correlation from r²SCAN."], "values": {"band_gap_by_r²SCAN0_in_eV": 3.28}, "structure": {"cell": {"a": 7.573, "c": 9.294}, "sites": [["Cs", "3a", 0, 0, 0], ["Ge", "3a", 0, 0, 0.4859], ["Cl", "9b", 0.1534, 0.8466, 0.3485]], "relaxed_in": "r²SCAN+rVV10", "starting_structure": "a calculated one from the Materials Project"}, "notes_on_the_results": {"notes": ["Band gap (r²SCAN0): 3.28 eV, direct, at the zone-boundary point k = (0, 0, 1.5). r²SCAN+rVV10's own gap is 1.99 eV, and direct. Here k is in the reciprocal axes of the conventional cell."]}, "run_times": {"this_calculation": ["r²SCAN0 single point with band energies (5 atoms, 54 k-points, bands at 1 k-point): 16 s on 16 vCPUs (AMD EPYC)."]}}